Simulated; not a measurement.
{"property": "XPS core-level shifts at a defect", "host": "zinc-blende GaP", "formula": "GaP", "space_group": "F-43m", "defect": "N on a site of P next to Zn on a site of Ga", "symbol": "N_P–Zn_Ga(-1)", "charge": -1, "series": ["Core-level shifts of N in zinc-blende GaP", "Core-level shifts of Zn in zinc-blende GaP", "Core-level shifts of the host's atoms around a guest on a site of P next to Zn on a site of Ga in zinc-blende GaP"], "method": "Every value is calculated by DFT, and not measured, in the plane-wave PAW program VASP 6.6.1. The cell has 216 sites, on a lattice from r²SCAN in our DFT code, with one mean-value k-point, a cutoff of 410 eV, a finer grid for the density than usual and the PAW files Ga_GW, N, P_GW and Zn. The Ga that gets a hole has Ga_d_GW instead, whose d shell is in the valence, both with the hole and without, but not in the relaxation or the table of atoms. The start is the lowest state of this charge in an earlier search of many sites, shapes and spins, in r²SCAN and HSE06. Its relaxation is in the meta-GGA r²SCAN, as a closed shell. That state's bonds, charges and core levels are used to choose at most three atoms, within 5.5 Å of the defect. On that structure, r²SCAN, the screened hybrid HSE06 and the GGA PBEsol give each one's binding energy as the difference of two total energies (ΔSCF), without and with a whole core hole. Its electron leaves the cell, the valence electrons relax, and the atoms and the other core electrons are held. The hole has no spin, and there is no spin–orbit coupling. Such an energy holds a constant of the PAW file, so only its shift is given, from a reference in the same supercell. Our own code aligns each cell with the perfect one by its far atoms' core levels, and takes out the potential of a charged defect's images, as Kumagai and Oba's point charges (Phys. Rev. B 89, 195205) in the crystal's calculated static permittivity. Bader charges are from critic2, with the smooth valence density summed in the whole density's basins, so they can differ from all-electron ones. The warm-ups start from neutral atoms' density, which in a charged cell draws a harmless warning from VASP's mixer (BRMIX).", "definitions": "A positive shift is to a higher binding energy. It's that between two peaks of one sample, with one Fermi level, in the limit of few defects. A defect that moves the Fermi level also moves all the peaks together, which isn't counted. A charged defect's own potential is counted, with no screening by free carriers or by a nearby defect of the other sign. The initial-state part is from the Kohn–Sham core level in the ground state, and the screening part is the rest, which is negative where the electrons screen the hole better than at the reference. The final state is the one that an SCF with a closed shell reached, and there are no satellites, widths or intensities. Few atoms lie beside a dilute defect, so a shift doesn't show that its peak could be seen. A small v is a vacancy.", "lab_check": "This method missed its lab check, whose mark was a mean miss of 25%. On 36 shifts of a host's atom with one or two known bonds changed, r²SCAN's mean miss was 0.63 eV, or 56% of the measured shifts' mean size (59% in HSE06 and 52% in PBEsol). Of the 34 that were measured at 0.3 eV or more, it gave 33 the right sign and 1 almost no shift, but it gave the smaller shift of Si–H in silicon the wrong sign. All are lines of O, C, Si, Ge or As, so no metal's line was checked, and none was measured at a lone defect in a bulk crystal. They are of the same bond at a surface, at an interface or in a film, where its strain, screening and charge differ. Our shift was too large in 13 of the 14 where our defect was charged (mostly O–H), and too small in 15 of the 22 where it was neutral. On 6 shifts between two forms of a guest, mostly in heavily doped or implanted samples, r²SCAN's mean miss was 2.55 eV (89%), with every sign right. Most of that miss is from two shifts in SiO₂ between forms of opposite charge, which it made about 2.5 times too large.", "known_error": "In our tests in r²SCAN, a cell about twice as large moved 35 shifts at 16 charged defects by a mean 0.02 eV (1.5% of their mean size) and at most 0.08, and 12 shifts at 6 neutral ones by a mean 0.04 eV (6%) and at most 0.15, at a deep defect in silicon. A cutoff of 600 eV with harder PAW files for the light elements moved 20 shifts by a mean 0.01 eV (0.7%). Like atoms' core levels in the perfect cells differ by up to 0.04 eV, and mostly by under 0.01, so a shift of under 0.1 eV means little. Searching 61 defects again, with three times the random moves, found a lower state at 7 of their 183 stable charges (4%).", "notes": ["With one k-point, atoms that should be alike beside a deep defect in silicon can differ in their places and shifts, and the most shifted of them is the one given. This host has shown the same error."], "lines": [{"line": "N 1s", "atom": "N1", "which": "the defect's own N", "neighbours_in_r²SCAN": "3 Ga at 2.01 Å and 1 Zn at 2.13 Å", "Bader_charge_in_r²SCAN_e": -1.38, "against": "the line of N_P(0) in the same crystal", "shift_eV": {"r²SCAN": -0.64, "HSE06": -0.67, "PBEsol": -0.58}, "agreement_between_methods": "The three methods agree on the sign. They span 0.09 eV, or 14% of their mean size.", "parts_in_r²SCAN_eV": {"initial_state": -0.68, "screening": 0.04}, "alignment_and_images_included_in_r²SCAN_eV": -0.23, "reference_sites_in_r²SCAN": [{"neighbours": "4 Ga at 2.05 to 2.06 Å", "Bader_charge_e": -1.36}]}, {"line": "Zn 2p", "atom": "Zn2", "which": "the defect's own Zn", "neighbours_in_r²SCAN": "1 N at 2.13 Å and 3 P at 2.41 Å", "Bader_charge_in_r²SCAN_e": 0.78, "against": "the line of Zn_Ga(-1) in the same crystal", "shift_eV": {"r²SCAN": 0.13, "HSE06": 0.15, "PBEsol": 0.08}, "agreement_between_methods": "The three methods don't settle the sign, as at least one is within 0.1 eV of zero. They span 0.07 eV, or 58% of their mean size.", "parts_in_r²SCAN_eV": {"initial_state": -0.2, "screening": 0.33}, "alignment_and_images_included_in_r²SCAN_eV": -0.03, "reference_sites_in_r²SCAN": [{"neighbours": "4 P at 2.35 Å", "Bader_charge_e": 0.63}]}, {"line": "Ga 2p", "atom": "Ga4", "which": "the Ga whose bonds the defect changes most, or one of several such, which is on or near a site of its own, 2.0 Å from the nearest part of the defect", "neighbours_in_r²SCAN": "1 N at 2.01 Å and 3 P at 2.40 to 2.41 Å", "Bader_charge_in_r²SCAN_e": 0.99, "against": "the line of Ga in the perfect crystal", "shift_eV": {"r²SCAN": -0.12, "HSE06": -0.1, "PBEsol": -0.12}, "agreement_between_methods": "The three methods don't settle the sign, as at least one is within 0.1 eV of zero. They span 0.02 eV, or 18% of their mean size.", "parts_in_r²SCAN_eV": {"initial_state": -0.27, "screening": 0.15}, "alignment_and_images_included_in_r²SCAN_eV": -0.26, "reference_sites_in_r²SCAN": [{"neighbours": "4 P at 2.36 Å", "Bader_charge_e": 0.8}]}], "structure_in_r²SCAN": {"shape": "One N lies on a 4-fold site of P, with 3 Ga at 2.01 Å and 1 Zn at 2.13 Å. One Zn lies 0.34 Å from a 4-fold site of Ga, with 1 N at 2.13 Å and 3 P at 2.41 Å. Those two atoms are 2.13 Å apart.", "largest_force_eV_per_Å": 0.04, "triplet_above_the_closed_shell_at_this_structure_and_k_point_eV": 2.11, "references": {"N_P(0)": "One N lies on a 4-fold site of P, with 4 Ga at 2.05 to 2.06 Å.", "Zn_Ga(-1)": "One Zn lies on a 4-fold site of Ga, with 4 P at 2.35 Å."}, "primitive_cell_Å": ["2.7260 -2.7260 0.0000", "-2.7260 0.0000 -2.7260", "2.7260 2.7260 0.0000"], "supercell_matrix": [[-3, -6, -3], [-3, 0, 3], [-3, 0, -3]], "nearest_image_Å": 16.4}, "run_times": ["r²SCAN relaxation in VASP, with core levels and a triplet's single point, 3 runs (216 atoms): 812 to 1,412 s each on 16 vCPUs (AMD EPYC, Intel Xeon).", "r²SCAN relaxation of the perfect cell in VASP, with core levels (216 atoms): 505 s on 16 vCPUs (AMD EPYC).", "r²SCAN single point in VASP, and its Bader charges in critic2, 4 runs (216 atoms): 823 to 1,510 s each on 16 vCPUs (AMD EPYC, Intel Xeon).", "r²SCAN single points without a core hole and with each, in VASP, from a semilocal warm-up, 6 runs (216 atoms): 890 to 1,878 s each on 16 vCPUs (AMD EPYC, Intel Xeon).", "HSE06 single point without a core hole, in VASP, from a semilocal warm-up, 6 runs (216 atoms): 1,282 to 2,144 s each on 16 vCPUs (AMD EPYC, Intel Xeon).", "HSE06 single point with a core hole, in VASP, from a semilocal warm-up, 7 runs (216 atoms): 1,642 to 2,580 s each on 16 vCPUs (AMD EPYC, Intel Xeon).", "PBEsol single points without a core hole and with each, in VASP, from a semilocal warm-up, 6 runs (216 atoms): 366 to 837 s each on 16 vCPUs (AMD EPYC, Intel Xeon).", "PBEsol single point without a core hole, in VASP, from a semilocal warm-up (216 atoms): 176 s on 16 vCPUs (Intel Xeon)."]}